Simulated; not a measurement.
{"reaction": "SiMeCl3 → SiCl3 + Me", "what": "Loss of Me from trichloro(methyl)silane as a radical, in the gas", "ligands": {"Me": "methyl"}, "about": "Each species is calculated as one uncharged molecule in vacuum, in its lowest form found, whatever its form in a real solid, liquid or vapour. Molecules are chosen to fill series, and some have never been made.", "series": ["Loss of Me from MMeCl3 as a radical, in the gas", "Loss of X from SiCl3X as a radical, in the gas", "Loss of Me from SiMeZ3 as a radical, in the gas", "Loss of Me from SiMeₙCl₄₋ₙ as a radical, in the gas"], "method": {"program": "The DFT code, in Gaussian basis sets, with all electrons and scalar relativity (X2C).", "structures": "Shapes, conformers and spins were searched with the learned potential OrbMol-v2. The lowest few of each spin were then relaxed in PBE0-D3(BJ), which also gave the harmonic vibrations. That used x2c-TZVPPall on C and H, and the energies' basis on other atoms.", "energies": "Single points on those structures, each with a search for lower electronic states, in x2c-TZVPPall (quadruple zeta from K on) with added diffuse functions, and with no counterpoise correction. Open shells are unrestricted, and so is a singlet where that lowers it. Each species has the spin that is lowest in ωB97M-V, which is the main method. ωB97M(2) is a double hybrid.", "CCSD(T)": "On restricted Hartree–Fock orbitals, in x2c-TZVPPall, plus MP2's change on going to x2c-QZVPPall with added diffuse functions. Hf to Hg instead have cc-pwCVTZ-PP and cc-pwCVQZ-PP, with core potentials. The valence is correlated, with any shells just under it, and the rest is frozen. It isn't extrapolated to a complete basis.", "thermal_terms": "An ideal gas at 1 bar, of rigid rotors with PBE0-D3(BJ)'s unscaled harmonic vibrations. The entropy of modes under about 100 cm⁻¹ is damped by Grimme's formula. Only one conformer counts, so entropies and free energies of floppy molecules are rough. All the methods share these terms, and the spin–orbit shift.", "charges_and_bond_orders": "Intrinsic charges and spin populations come from the DFT code's own form of intrinsic atomic orbitals, and bond orders are Wiberg–Mayer indices in similar orbitals.", "spin_orbit_coupling": "Only degenerate radicals' first-order lowering is counted, from their PBE0 orbitals, or for a free atom from the DFT code's built-in PBE atom."}, "check_against_measurements": "On 36 measured main-group bond enthalpies (nearly all to H, halogens or alkyls, and none of them to Ga or In), ωB97M-V is off by a mean of 10 kJ/mol (3.1%), and passes the marks that were set beforehand. Its changes between like molecules are 18% off, and 40 of the 40 clear ones have the right sign. The other methods' mean errors are PBE0-D3(BJ) 4.7% on 39, r²SCAN-D4 5.4% on 39, ωB97M(2) 3.3%, CCSD(T) 3.3% on 38. Cases that the two ωB97M functionals were probably fitted to don't count for those.", "check_of_the_search": "Of 139 random reactions that were searched again, with 2.5 times the effort and other random starts, 0 of 263 species and 2 of 32 saddles came out over 4 kJ/mol lower. The largest fall in a barrier was 41 kJ/mol (13%). The reaction enthalpies moved by a mean of 0.1 kJ/mol (0.04%). That leaves out 1 whose repeat hadn't ended.", "products_less_reactants": {"enthalpy_at_298_K_kJ_per_mol": {"ωB97M-V": 400.9, "PBE0-D3(BJ)": 379.8, "r²SCAN-D4": 361.5, "ωB97M(2)": 401.5, "CCSD(T)": 392.8}, "agreement": "The 5 values agree on its sign. They span 40 kJ/mol, or 10% of ωB97M-V's.", "its_parts_kJ_per_mol": {"ωB97M-V electronic energy": 416.0, "spin–orbit shift": 0.0, "PBE0-D3(BJ) zero-point energy": -20.3, "heating to 298 K": 5.2}, "PBE0-D3(BJ)_entropy_at_298_K_J_per_mol_K": 165, "ωB97M-V_Gibbs_energy_at_1_bar_kJ_per_mol": {"298 K": 352, "500 K": 318, "700 K": 285}, "D3(BJ)_dispersion's_part_of_PBE0's_value_kJ_per_mol": 8.0}, "the_broken_bond_in_PBE0-D3(BJ)": {"ligand": "Me", "distances_Å": {"Si–C": 1.84}, "bond_order": 0.88, "relaxed_force_constant_N_per_m": 314, "ligand's_intrinsic_charge_e": -0.24, "ligand's_Bader_charge_e": -0.64, "electronic_energy_to_part_the_unrelaxed_fragments_kJ_per_mol": 426, "their_relaxation_afterwards_kJ_per_mol": {"the rest": -1, "the ligand": -31}}, "ceilings_on_the_rate": {"method": "A rough ceiling, as no path was searched: the equilibrium constant, times the rate at which the two products would rejoin if every collision of hard spheres 5 Å across did so, and at most kT/h. A barrier to rejoining, a change of spin or the need to line up makes the real rate lower, perhaps by powers of ten. It's the forward rate alone, in the high-pressure limit, so a small molecule at a reactor's pressure can be far slower, and a surface far faster. The rates aren't checked against measurements, and an error of 10 kJ/mol changes one 8-fold at 300 °C. The methods share their entropies, whose error can be tenfold too, and isn't in the spread.", "200 °C": {"log10_of_the_rate_per_s": {"ωB97M-V": -25.6, "PBE0-D3(BJ)": -23.2, "r²SCAN-D4": -21.2, "ωB97M(2)": -25.6, "CCSD(T)": -24.7}, "spread_across_methods_in_powers_of_ten": 4.4, "in_ωB97M-V": {"set_by": "the products' parting", "ΔH_kJ_per_mol": 401, "log10_of_the_prefactor_of_exp(−ΔH/RT)_per_s": 18.7}}, "300 °C": {"log10_of_the_rate_per_s": {"ωB97M-V": -17.9, "PBE0-D3(BJ)": -16.0, "r²SCAN-D4": -14.3, "ωB97M(2)": -17.9, "CCSD(T)": -17.1}, "spread_across_methods_in_powers_of_ten": 3.6, "in_ωB97M-V": {"set_by": "the products' parting", "ΔH_kJ_per_mol": 401, "log10_of_the_prefactor_of_exp(−ΔH/RT)_per_s": 18.6}}, "400 °C": {"log10_of_the_rate_per_s": {"ωB97M-V": -12.5, "PBE0-D3(BJ)": -10.9, "r²SCAN-D4": -9.4, "ωB97M(2)": -12.5, "CCSD(T)": -11.9}, "spread_across_methods_in_powers_of_ten": 3.1, "in_ωB97M-V": {"set_by": "the products' parting", "ΔH_kJ_per_mol": 400, "log10_of_the_prefactor_of_exp(−ΔH/RT)_per_s": 18.5}}}, "species": [{"species": "SiMeCl3", "name": "trichloro(methyl)silane", "formula": "CH3Cl3Si", "spin": "singlet", "starts_relaxed": {"by the learned potential": 16, "by DFT, until clearly higher": 3}, "in_PBE0-D3(BJ)": {"bonds_to_the_centre": [{"ligand": "Me", "count": 1, "distances_Å": {"Si–C": 1.84}, "bond_order": 0.88, "relaxed_force_constant_N_per_m": 314, "ligand's_intrinsic_charge_e": -0.24}, {"ligand": "Cl", "count": 3, "distances_Å": {"Si–Cl": 2.04}, "bond_order": 0.89, "relaxed_force_constant_N_per_m": 287, "ligand's_intrinsic_charge_e": -0.31}], "angles_degrees": {"C–Si–Cl": [111], "Cl–Si–Cl": [108]}, "centre's_charge_e": {"intrinsic": 1.17, "Bader": 2.91}, "dipole_moment_D": 1.97, "highest_filled_level_eV": -9.18, "orbital_gap_eV": 8.76, "zero_point_energy_kJ_per_mol": 111.7, "entropy_at_298_K_J_per_mol_K": 350, "strongest_harmonic_infrared_bands_[cm⁻¹,km/mol]": [[449, 18], [580, 272], [764, 64], [813, 152], [1283, 27]], "atoms_Å": "Si 0.000 0.000 0.000; C 0.174 -1.254 -1.335; H 0.106 -2.258 -0.913; H -0.620 -1.124 -2.072; H 1.140 -1.140 -1.828; Cl 0.123 1.887 -0.764; Cl 1.474 -0.222 1.393; Cl -1.800 -0.192 0.939"}}, {"species": "SiCl3", "name": "silicon trichloride", "formula": "Cl3Si", "spin": "doublet", "⟨S²⟩_in_ωB97M-V": 0.752, "starts_relaxed": {"by the learned potential": 16, "by DFT, until clearly higher": 3}, "in_PBE0-D3(BJ)": {"bonds_to_the_centre": [{"ligand": "Cl", "count": 3, "distances_Å": {"Si–Cl": 2.043}, "bond_order": 0.97, "relaxed_force_constant_N_per_m": 277, "ligand's_intrinsic_charge_e": -0.28}], "angles_degrees": {"Cl–Si–Cl": [109]}, "centre's_charge_e": {"intrinsic": 0.83, "Bader": 2.2}, "centre's_intrinsic_spin_population": 0.73, "dipole_moment_D": 0.56, "highest_filled_level_eV": -7.11, "orbital_gap_eV": 3.62, "zero_point_energy_kJ_per_mol": 13.2, "entropy_at_298_K_J_per_mol_K": 320, "strongest_harmonic_infrared_bands_[cm⁻¹,km/mol]": [[162, 2], [237, 5], [470, 19], [586, 336]], "atoms_Å": "Si 0.000 0.000 0.000; Cl 1.492 -1.090 -0.872; Cl 0.584 1.951 0.158; Cl -0.384 -0.747 1.862"}}, {"species": "Me", "name": "methyl radical", "formula": "CH3", "smiles": "[CH3]", "spin": "doublet", "⟨S²⟩_in_ωB97M-V": 0.753}], "run_times": ["search over shapes, conformers and spins, with the learned potential OrbMol-v2, 3 runs (4 to 8 atoms): 11 to 20 s each on 4 vCPUs (AMD EPYC).", "PBE0-D3(BJ) relaxations and vibrations, in the DFT code, 3 runs (4 to 8 atoms): 14 to 171 s each on 4 vCPUs (AMD EPYC, Intel Xeon).", "single points in four functionals, with PBE0's charges and bond orders, in the DFT code, 3 runs (4 to 8 atoms): 15 to 41 s each on 4 vCPUs (AMD EPYC).", "CCSD(T) in a triple-zeta basis, and MP2 in a quadruple-zeta one, in the DFT code, 2 runs (4 to 8 atoms): 19 to 34 s each on 8 vCPUs (AMD EPYC).", "CCSD(T) in a triple-zeta basis, and MP2 in a quadruple-zeta one, in the DFT code (4 atoms): 4 s on 4 vCPUs (AMD EPYC).", "PBE0-D3(BJ) single points of the two unrelaxed fragments, in the DFT code (4 atoms): 5 s on 4 vCPUs (AMD EPYC)."]}